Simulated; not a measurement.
{"formula": "InAl2Sb3", "space_group": "Cc", "property": "core-level binding energy in X-ray photoemission", "of": {"line": "Al 2p3/2"}, "method": {"name": "HSE06 without the valence electrons' spin–orbit coupling, with a core electron taken out of one atom in a supercell of 36 atoms, and the valence electrons relaxed (ΔSCF)", "program": "dft", "known_error": "In our tests without moments, this calculation in HSE06 missed 25 measured lines of B to Ti by 0.45 eV on average, mostly on the low side."}, "notes": ["The hole leaves the supercell charged. The DFT code adds 0.17 eV for its periodic images, with the electrons' permittivity of 11.2 to 11.4 that it gives in r²SCAN.", "Counted from the valence band's top, an energy tells as much of that top as of the atom's charge, and a spectrum that is counted from the Fermi level would lie higher.", "If the valence band's top is mainly of the p states of Sb, spin–orbit coupling would raise it, and the energy with it, by tenths of an eV.", "The sites of Al are numbered as the structure lists them, and a value without a site is the mean over its atoms.", "The energies are the calculation's own, with no measured line to set their scale. In the supercell, the DFT code's search for a lower state of the electrons was off. Satellites, vibrations and surfaces are left out.", "The remaining notes are on the crystal's structure and ground state.", "The gap in r²SCAN+rVV10 is typically 20 to 30% too narrow, by our tests.", "With spin–orbit coupling a gap in r²SCAN+rVV10 is usually too narrow, so it needn't be nearer the real one than the gap without."], "values": {"binding_energy_from_the_valence_band_top_eV": 73.0, "binding_energy_from_the_valence_band_top_by_site_eV": {"Al1": 73.01, "Al2": 72.99}, "counted_from": "the valence band's top"}, "structure": {"cell": {"a": 7.675, "b": 13.308, "c": 7.675, "beta": 109.31}, "sites": [["In", "4a", 0, 0.0856, 0], ["Al", "4a", 0.0003, 0.253, 0.5006], ["Al", "4a", 0.0006, 0.4171, 1.0001], ["Sb", "4a", 0.1111, 0.4177, 0.3686], ["Sb", "4a", 0.1311, 0.2583, 0.8701], ["Sb", "4a", 0.1344, 0.0909, 0.3869]], "relaxed_in": "r²SCAN+rVV10", "starting_structure": "a calculated one from the Alexandria database"}, "ground_state": {"method": "r²SCAN+rVV10", "program": "dft", "energy_above_hull_meV_per_atom": 1, "magnetic_order": "none"}, "notes_on_the_results": {"notes": ["The same calculation in plain r²SCAN gives a mean of 74.67 eV. Part of that difference is the core's own, and alike in all of the element's crystals."]}, "run_times": {"this_property": ["HSE06 single point (12 atoms, 3×3×3 k-mesh): 32 s on 16 vCPUs (AMD EPYC).", "r²SCAN DFPT permittivity and Born charges with their ground state (12 atoms, 60 k-points, 8×8×8 k-mesh for the density and further k-points of its own for the field's response): 4.1 min on 16 vCPUs (AMD EPYC).", "pydefect, image-charge correction: 2 s on 4 vCPUs (Intel Xeon).", "HSE06 ΔSCF core-level binding energy from a ground state and a spin-polarised core-hole run, 2 runs (36 atoms, 9 k-points): 54 to 60 min each on 32 vCPUs (AMD EPYC).", "r²SCAN+rVV10 single point (12 atoms, 3×3×3 k-mesh): 10 s on 4 vCPUs (AMD EPYC).", "r²SCAN single point (12 atoms, 3×3×3 k-mesh): 8 s on 4 vCPUs (AMD EPYC).", "r²SCAN ΔSCF core-level binding energy from a ground state and a spin-polarised core-hole run, 2 runs (36 atoms, 9 k-points): 60 to 71 s each on 16 vCPUs (AMD EPYC).", "Together these used 63 vCPU-hours."]}}